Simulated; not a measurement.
{"formula": "Rb2LiAlCl6", "space_group": "Fm-3m", "property": "band gap", "method": {"name": "HSE06, without phonons or spin–orbit coupling, but for the values that name the coupling", "program": "dft"}, "values": {"band_gap_eV": 5.5, "gap_type": "direct", "valence_top_at": "Γ", "conduction_bottom_at": "Γ", "least_direct_gap_eV": 5.5, "band_gap_with_spin_orbit_eV": 5.48}, "structure": {"cell": {"a": 9.783}, "sites": [["Rb", "8c", 0.25, 0.25, 0.25], ["Li", "4a", 0, 0, 0], ["Al", "4b", 0.5, 0.5, 0.5], ["Cl", "24e", 0.2616, 0, 0]], "relaxed_in": "r²SCAN+rVV10", "starting_structure": "a calculated one from the Alexandria database"}, "ground_state": {"method": "r²SCAN+rVV10", "program": "dft", "energy_above_hull_meV_per_atom": 0, "band_gap_eV": 4.81, "magnetic_order": "none"}, "notes_on_the_results": {"notes": ["The gap with spin–orbit coupling is HSE06's, less the 0.02 eV that the coupling takes from the gap in r²SCAN on this structure."], "on_the_method": {"known_error": "In our tests on ten ionic halides to which it gave 4 to 6 eV, HSE06 was 1.1 to 2.6 eV narrower than the measured band gap."}}, "run_times": {"this_property": ["HSE06 single point with band energies (10 atoms, 3×3×3 k-mesh, bands at 3 k-points): 7 s on 16 vCPUs (AMD EPYC).", "r²SCAN single point, 2 runs (10 atoms): 5 s (4×4×4 k-mesh) and 6 s (6×6×6 k-mesh) on 4 vCPUs (Intel Xeon).", "r²SCAN single point with band energies, 2 runs (10 atoms, 4×4×4 k-mesh): 4 s (bands at 2 k-points) and 7 s (bands at 20 k-points) on 4 vCPUs (AMD EPYC).", "r²SCAN+SOC single point with band energies (10 atoms, 4×4×4 k-mesh, with a search for the band edges over many further k-points): 5 s on 16 vCPUs (Intel Xeon).", "Together these used 4.7 vCPU-minutes.", "Of these, the runs added for a study of the band edges with spin–orbit coupling (methods run: r²SCAN, r²SCAN+SOC) used 2.8 vCPU-minutes.", "A calculation may also rest on runs that weren't added for it."]}}